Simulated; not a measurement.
{"step": "AlH(N(CH3)2)2* → Al(N(CH3)2)2* + H*", "face": "θ-CuAl₂(001)", "about": "Part of a network of reactions for the thermal atomic layer deposition of CuAl2 on itself. The slab was cut from the crystal at rev-vdW-DF2's lattice (a = 6.044, c = 4.870 Å), and is 7.1 Å thick, with its lowest 55% of atoms held and Al outermost. In rev-vdW-DF2 it had the lowest surface energy of 29 endings of 9 low-index faces that aren't polar, each in its smallest cell, at chemical potentials midway between those of the film's equilibria with its two neighbouring solids. In rev-vdW-DF2's tests of this slab with Cl, CO and an adatom, a finer k-mesh than the energies' moved an energy of adsorption by up to 0.07 eV (5.8%), a wider cell (where the site was the same) by 0.02 eV (1.8%), and more held layers by 0.10 eV (8.0%), where the percentages are of those energies' mean size. The film is taken to be this form of the crystal, though it may grow in another, or be amorphous.", "method": "Plane-wave PAW DFT in our DFT code. rev-vdW-DF2 made the structures and vibrations, from starts that learned potentials proposed, and r²SCAN+rVV10, optB88-vdW and RPBE are single points on those structures. optB88-vdW is close kin to rev-vdW-DF2, so their agreement shows little, and RPBE has no dispersion, so it binds large fragments too weakly. A star marks what is adsorbed. Each fragment is alone in its cell on a clean face, where a film that grows is crowded and rough. Energies are electronic, with no zero-point energy unless they say so. The slab is Al64Cu24, with its lowest 48 atoms held, in a cell of 1.46 nm² by 25 Å, with a dipole correction. Its k-mesh is 3×3 for structures and 3×3 for energies, which are extrapolated from a Gaussian smearing of 0.2 eV. Each energy had a search for lower electronic states. rev-vdW-DF2's also tested for a magnet, and the other methods have spin only where it found one. Wavenumbers are with the slab held still, so by the reduced mass the stretch of a bond to one of its atoms is too low, by up to about half where that atom is much the lighter. Reactants and products are each at their lowest found, and apart, from runs that aren't among those timed here. Free molecules and solids were relaxed in rev-vdW-DF2 too, in cells and meshes of their own, and each method has one cutoff for them and the slab. Atoms count as bonded within 1.22 times the sum of their covalent radii plus 0.1 Å, and hollows of different stacking aren't told apart.", "search": "The learned potential PET-MAD began 18 scans and 40 guesses with the bonds half made, and refined the lowest, which it also tried at 24 other places. Another learned potential climbed from 32 copies of the lowest tops. DFT tried 3 of the lowest paths, and a lower one may exist. Moves between sites and conformers are taken to be faster than the step. One calculator jumped between all these structures, which is the likely cause of any warning on its trajectory's energy.", "known_errors": ["Against 15 barriers of small molecules on Ru, Rh, Ir and NiAl, derived from measurements (three are those of functionals that match molecular beams, one of them RPBE), the mean absolute error was 0.41 eV (46% of the mean size) in rev-vdW-DF2, 0.50 (55%) in r²SCAN+rVV10, 0.35 (39%) in optB88-vdW and 0.16 (18%) in RPBE. On average rev-vdW-DF2 put the 7 from the gas 0.56 eV (77%) too low, the 5 splittings on the surface 0.29 eV (31%) too low and the 3 recombinations 0.28 eV (22%) too high. In rev-vdW-DF2, 29 differences between them of over 0.2 eV (0.87 on average) were 58% off, and 86% had the right sign. So rev-vdW-DF2 missed our pass mark (0.2 eV and 25%, with differences under 50% off and 85% right in sign). RPBE met it. Trends between faces are barely tested. No measured case had a halogen, a precursor or a large ligand, or was on Mo or a silicide.", "In all 26 whole reactions that were checked against tabulated enthalpies (of metal halides, carbonyls and RuO₄), all four methods put the way from the gaseous precursor to the film too far uphill, by a mean 1.6 to 1.9 eV a molecule (47% to 57% of the mean size). Their spread doesn't show this error, and how it's shared among the steps is unknown.", "A random 162 steps were searched again on PET-MAD alone, about three times as hard and from another seed. In rev-vdW-DF2 its top was over 0.1 eV lower (about 14% of a typical barrier) in 24, and that much higher in 11. Only 10 of the lower ones were converged saddles that lead to the products, and those were at most 0.5 eV lower.", "As a test of the program alone, VASP made r²SCAN+rVV10 single points on the same structures for 1099 steps of smaller fragments without spin. Its barriers differed from our DFT code's by a mean 0.004 eV (0.6% of their mean size), and by at most 0.03."], "outcome": "The top is a saddle that was converged on DFT's forces, with a negative curvature along its mode. DFT relaxations from its two sides gave the structures before and after it. Those could stop at 0.05 eV/Å, so either may be a shelf and no true minimum.", "top_above_the_reactants_eV": {"rev-vdW-DF2": 0.83, "r²SCAN+rVV10": 1.01, "optB88-vdW": 0.81, "RPBE": 0.44, "range": "0.57 eV, 74% of their mean size (0.20 eV without RPBE)"}, "top_above_the_free_molecule_eV": {"rev-vdW-DF2": -1.84, "r²SCAN+rVV10": -1.93, "optB88-vdW": -1.93, "RPBE": -0.83, "range": "1.10 eV, 67% of their mean size (0.09 eV without RPBE)", "signs": "agree"}, "reaction_energy_eV": {"rev-vdW-DF2": 0.41, "r²SCAN+rVV10": 0.63, "optB88-vdW": 0.35, "RPBE": 0.23, "range": "0.40 eV, 99% of their mean size (0.28 eV without RPBE)", "signs": "agree"}, "rates": {"about": "By transition-state theory, at kT/h over the highest in free energy of the top and the two sides, with no tunnelling, diffusion or count of equivalent paths. Where two fragments meet, a constant is per site, and is to be multiplied by both coverages. The adsorbate's atoms vibrate harmonically on a rigid slab, with imaginary modes and those under 50 cm⁻¹ raised to that, which understates the entropy of what is loosely bound.", "°C": [200, 300, 400], "forward": {"rev-vdW-DF2_zero_point_change_to_the_top_eV": -0.07, "rev-vdW-DF2_prefactor_over_the_top_at_300_°C_per_s": "1.1e+14", "log10_rate_constant_per_s": {"rev-vdW-DF2": [5.9, 7.4, 8.4], "r²SCAN+rVV10": [3.9, 5.7, 7.0], "optB88-vdW": [6.1, 7.5, 8.6], "RPBE": [10.0, 10.8, 11.3], "range": [6.1, 5.1, 4.3], "range_without_RPBE": [2.2, 1.8, 1.6]}}, "backward": {"rev-vdW-DF2_zero_point_change_to_the_top_eV": -0.02, "rev-vdW-DF2_prefactor_over_the_top_at_300_°C_per_s": "4.7e+13", "log10_rate_constant_per_s": {"rev-vdW-DF2": [9.4, 10.2, 10.7], "r²SCAN+rVV10": [9.7, 10.5, 11.0], "optB88-vdW": [8.9, 9.8, 10.4], "RPBE": [11.5, 11.9, 12.2], "range": [2.6, 2.1, 1.8], "range_without_RPBE": [0.8, 0.7, 0.6]}}, "from_the_gas": {"about": "Of an ideal gas that is trapped at every collision, and then either leaves or takes this step, on 15 sites a nm².", "collisions_per_site_and_s_at_10_Pa": [7500.0, 6800.0, 6300.0], "log10_chance_per_collision": {"rev-vdW-DF2": [0.0, 0.0, 0.0], "r²SCAN+rVV10": [0.0, 0.0, 0.0], "optB88-vdW": [0.0, 0.0, 0.0], "RPBE": [0.0, 0.0, -0.1], "range": [0.0, 0.0, 0.1], "range_without_RPBE": [0.0, 0.0, 0.0]}}}, "in_rev-vdW-DF2": {"apart": {"AlH(N(CH3)2)2*": "Al to 3 Al; N to 1 Al (×2)", "Al(N(CH3)2)2*": "Al to 4 Al; N to 1 Al (×2)", "H*": "H to 1 Al"}, "along_the_path": {"before": {"eV_against_the_top_on_the_structures_mesh": -0.43, "parting_Al1–H20_Å": 1.72, "bonded": "Al to 3 Al; N to 1 Al; H to 1 Al"}, "top": {"eV_against_the_top_on_the_structures_mesh": 0.0, "parting_Al1–H20_Å": 2.56, "bonded": "Al to 3 Al; N to 1 Al; H to 1 Al"}, "after": {"eV_against_the_top_on_the_structures_mesh": -0.03, "parting_Al1–H20_Å": 3.19, "bonded": "Al to 3 Al; N to 1 Al; H to 1 Al"}}, "at_the_top": {"bonds_to_the_slab_Å": {"Al1–Al(s)": [2.65, 2.75, 2.8], "N15–Al(s)": [2.02], "H20–Al(s)": [1.65]}, "own_bonds_Å": {"Al1–N6": 1.8, "C2–N6": 1.45, "N6–C7": 1.45, "Al1–N15": 1.96, "C11–N15": 1.48, "N15–C16": 1.49}, "bader_charge_e": -1.07, "bader_charges_e": {"Al1": 1.34, "C2": 0.36, "N6": -1.4, "C7": 0.35, "C11": 0.29, "N15": -1.52, "C16": 0.27}, "work_function_eV": {"clean": 4.06, "with_it": 3.72}, "largest_move_of_a_slab_atom_Å": 0.67, "wavenumbers_cm-1": "47i 43 58 69 95 109 149 160 177 196 216 226 248 264 272 278 343 365 375 450 501 588 636 882 970 1008 1053 1072 1074 1085 1120 1131 1158 1201 1254 1376 1394 1403 1415 1415 1418 1424 1433 1436 1446 1451 1466 1557 2852 2860 2881 2885 2891 2896 2948 2952 2963 2992 3007 3036", "structure_Å": "Al1 0.00 0.00 2.21; C2 0.11 1.43 4.73; H3 1.19 1.30 4.58; H4 -0.09 2.53 4.75; H5 -0.15 1.04 5.74; N6 -0.66 0.78 3.69; C7 -2.09 1.02 3.82; H8 -2.33 2.10 3.79; H9 -2.48 0.62 4.78; H10 -2.64 0.52 3.01; C11 2.85 -0.55 3.05; H12 3.13 0.45 2.68; H13 3.70 -1.24 2.90; H14 2.65 -0.48 4.14; N15 1.65 -1.05 2.34; C16 1.31 -2.38 2.92; H17 1.09 -2.28 4.00; H18 2.16 -3.08 2.81; H19 0.44 -2.81 2.42; H20 1.77 1.81 1.87; Al(s) 1.80 -1.03 0.33; Al(s) -1.40 -1.50 0.39; Al(s) -0.40 1.16 -0.14; Al(s) 2.32 2.20 0.36"}}, "notes": ["No barrier was sought between the gas and its adsorbed state."], "run_times": ["a search for a fragment's poses with the learned potential PET-MAD (108 atoms): 678 s on 16 vCPUs (AMD EPYC).", "a search for a step's saddles with the learned potential PET-MAD (108 atoms): 1,566 s on 16 vCPUs (Intel Xeon).", "rev-vdW-DF2 search for a saddle and its ends in our DFT code, with the learned potential PET-MAD choosing the steps, 2 runs (108 atoms): 428 to 896 s each on 16 vCPUs (AMD EPYC).", "rev-vdW-DF2 relaxation of a slab in our DFT code (88 atoms): 45 s on 16 vCPUs (AMD EPYC).", "rev-vdW-DF2 single point on a slab in our DFT code, with a search for lower electronic states, 3 runs (88 to 108 atoms): 29 to 715 s each on 16 vCPUs (AMD EPYC, Intel Xeon).", "r²SCAN+rVV10 single point on a slab in our DFT code, with a search for lower electronic states, 2 runs (88 to 108 atoms): 112 to 146 s each on 16 vCPUs (AMD EPYC).", "optB88-vdW single point on a slab in our DFT code, with a search for lower electronic states, 2 runs (88 to 108 atoms): 32 to 69 s each on 16 vCPUs (AMD EPYC).", "RPBE single point on a slab in our DFT code, with a search for lower electronic states, 2 runs (88 to 108 atoms): 34 to 41 s each on 16 vCPUs (AMD EPYC).", "searches for saddles and their ends with a learned potential, and not DFT (108 atoms): 28 s on one shared H100.", "rev-vdW-DF2 force constants of an adsorbate by finite differences in our DFT code, 4 runs (108 atoms): 662 to 1,053 s each on 16 vCPUs (AMD EPYC, Intel Xeon)."]}